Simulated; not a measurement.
{"series": "The ions of Mo(NH2)X, in the gas", "what_changes": "the ligand X", "about": "These values are gathered from the members' own records, and the series may have further members that aren't given here. A pair of members is compared in the methods that have both. The methods disagree on it if two put it in opposite orders, each by more than any stated margin, and it's otherwise too close to tell if one is within that margin. Signs are counted likewise. A percentage is null where the mean size is within the margin. Agreement between methods doesn't show that they're right.", "quantities": [{"quantity": "the vertical ionisation energy, in eV", "methods_and_checks": ["Single points in PySCF, in a triple-zeta basis with diffuse functions (quadruple zeta for CCSD(T)), on ωB97X-D3(BJ) structures, with a shared spin–orbit shift and, unless the value is vertical, zero-point energy. A member may never have been made. The check that follows covers only the members that are marked as within it. On 24 measured vertical ionisation energies of transition metals' compounds (d⁰ and d¹⁰ halides and oxides, metallocenes and two carbonyls), ωB97M-V is off by a mean of 0.22 eV (2.3%), which passes the limit of 5% that was set beforehand, as do its trends."], "members": [{"member": "MoCp(NH2) (X = Cp)", "ωB97M-V": 6.2, "PBE0-D3(BJ)": 6.08, "r²SCAN-D4": 6.07, "B2GP-PLYP-D3(BJ)": 6.19, "CCSD(T)": 6.22}, {"member": "MoF(NH2) (X = F)", "ωB97M-V": 7.96, "PBE0-D3(BJ)": 8.07, "r²SCAN-D4": 8.15, "B2GP-PLYP-D3(BJ)": 8.04, "CCSD(T)": 8.11}, {"member": "MoCl(NH2) (X = Cl)", "ωB97M-V": 8.02, "PBE0-D3(BJ)": 8.07, "r²SCAN-D4": 8.12, "B2GP-PLYP-D3(BJ)": 8.08, "CCSD(T)": 8.13}, {"member": "Mo(NH2)2 (X = NH2, amido)", "ωB97M-V": 7.19, "PBE0-D3(BJ)": 7.22, "r²SCAN-D4": 7.23, "B2GP-PLYP-D3(BJ)": 7.21, "CCSD(T)": 7.27}], "agreement": {"margin": 0.05, "all methods": {"on_each_member's_sign": {"agree": 4, "disagree": 0}, "on_each_pair's_order": {"agree": 5, "disagree": 0, "too_close_to_tell": 1}}, "PBE0-D3(BJ) against ωB97M-V": {"on_each_member's_sign": {"agree": 4, "disagree": 0}, "on_each_pair's_order": {"agree": 5, "disagree": 0, "too_close_to_tell": 1}, "mean_difference": 0.0175, "mean_absolute_difference_as_percent_of_the_mean_size": 1.1, "mean_absolute_difference_in_changes_between_members_as_percent_of_their_mean_size": 11.4}, "r²SCAN-D4 against ωB97M-V": {"on_each_member's_sign": {"agree": 4, "disagree": 0}, "on_each_pair's_order": {"agree": 5, "disagree": 0, "too_close_to_tell": 1}, "mean_difference": 0.05, "mean_absolute_difference_as_percent_of_the_mean_size": 1.6, "mean_absolute_difference_in_changes_between_members_as_percent_of_their_mean_size": 16.4}, "B2GP-PLYP-D3(BJ) against ωB97M-V": {"on_each_member's_sign": {"agree": 4, "disagree": 0}, "on_each_pair's_order": {"agree": 5, "disagree": 0, "too_close_to_tell": 1}, "mean_difference": 0.0375, "mean_absolute_difference_as_percent_of_the_mean_size": 0.6, "mean_absolute_difference_in_changes_between_members_as_percent_of_their_mean_size": 5.0}, "CCSD(T) against ωB97M-V": {"on_each_member's_sign": {"agree": 4, "disagree": 0}, "on_each_pair's_order": {"agree": 5, "disagree": 0, "too_close_to_tell": 1}, "mean_difference": 0.09, "mean_absolute_difference_as_percent_of_the_mean_size": 1.2, "mean_absolute_difference_in_changes_between_members_as_percent_of_their_mean_size": 6.7}}}, {"quantity": "the adiabatic ionisation energy, in eV", "methods_and_checks": ["Single points in PySCF, in a triple-zeta basis with diffuse functions (quadruple zeta for CCSD(T)), on ωB97X-D3(BJ) structures, with a shared spin–orbit shift and, unless the value is vertical, zero-point energy. A member may never have been made. Each ion has the lowest form that any start reached. Other isomers weren't searched for, and may lie lower. The check that follows covers only the members that are marked as within it. On 23 measured adiabatic ionisation energies of transition metals' compounds (small oxides, carbonyls, Cp compounds and three monofluorides), ωB97M-V is off by a mean of 0.22 eV (2.9%), which passes the limit of 5% that was set beforehand, as do its trends."], "members": [{"member": "MoCp(NH2) (X = Cp)", "ωB97M-V": 6.0, "PBE0-D3(BJ)": 5.91, "r²SCAN-D4": 5.91, "B2GP-PLYP-D3(BJ)": 6.02, "CCSD(T)": 6.05}, {"member": "MoF(NH2) (X = F)", "ωB97M-V": 7.69, "PBE0-D3(BJ)": 7.71, "r²SCAN-D4": 7.63, "B2GP-PLYP-D3(BJ)": 7.7, "CCSD(T)": 7.75}, {"member": "MoCl(NH2) (X = Cl)", "ωB97M-V": 7.67, "PBE0-D3(BJ)": 7.66, "r²SCAN-D4": 7.59, "B2GP-PLYP-D3(BJ)": 7.64, "CCSD(T)": 7.7}, {"member": "Mo(NH2)2 (X = NH2, amido)", "ωB97M-V": 6.84, "PBE0-D3(BJ)": 6.82, "r²SCAN-D4": 6.78, "B2GP-PLYP-D3(BJ)": 6.8, "CCSD(T)": 6.9}], "agreement": {"margin": 0.05, "all methods": {"on_each_member's_sign": {"agree": 4, "disagree": 0}, "on_each_pair's_order": {"agree": 5, "disagree": 0, "too_close_to_tell": 1}}, "PBE0-D3(BJ) against ωB97M-V": {"on_each_member's_sign": {"agree": 4, "disagree": 0}, "on_each_pair's_order": {"agree": 5, "disagree": 0, "too_close_to_tell": 1}, "mean_difference": -0.025, "mean_absolute_difference_as_percent_of_the_mean_size": 0.5, "mean_absolute_difference_in_changes_between_members_as_percent_of_their_mean_size": 5.8}, "r²SCAN-D4 against ωB97M-V": {"on_each_member's_sign": {"agree": 4, "disagree": 0}, "on_each_pair's_order": {"agree": 5, "disagree": 0, "too_close_to_tell": 1}, "mean_difference": -0.0725, "mean_absolute_difference_as_percent_of_the_mean_size": 1.0, "mean_absolute_difference_in_changes_between_members_as_percent_of_their_mean_size": 1.9}, "B2GP-PLYP-D3(BJ) against ωB97M-V": {"on_each_member's_sign": {"agree": 4, "disagree": 0}, "on_each_pair's_order": {"agree": 5, "disagree": 0, "too_close_to_tell": 1}, "mean_difference": -0.01, "mean_absolute_difference_as_percent_of_the_mean_size": 0.4, "mean_absolute_difference_in_changes_between_members_as_percent_of_their_mean_size": 3.7}, "CCSD(T) against ωB97M-V": {"on_each_member's_sign": {"agree": 4, "disagree": 0}, "on_each_pair's_order": {"agree": 5, "disagree": 0, "too_close_to_tell": 1}, "mean_difference": 0.05, "mean_absolute_difference_as_percent_of_the_mean_size": 0.7, "mean_absolute_difference_in_changes_between_members_as_percent_of_their_mean_size": 1.7}}}, {"quantity": "the adiabatic electron affinity, in eV", "methods_and_checks": ["Single points in PySCF, in a triple-zeta basis with diffuse functions (quadruple zeta for CCSD(T)), on ωB97X-D3(BJ) structures, with a shared spin–orbit shift and, unless the value is vertical, zero-point energy. A member may never have been made. Each ion has the lowest form that any start reached. Other isomers weren't searched for, and may lie lower. The check that follows covers only the members that are marked as within it. On 36 measured adiabatic electron affinities of transition metals' compounds (mostly oxides and carbonyls, with only two halides), ωB97M-V is off by a mean of 0.20 eV (9.8%), which passes the limit of 12% that was set beforehand, as do its trends."], "members": [{"member": "MoCp(NH2) (X = Cp)", "note": "In the reference determinant of CCSD(T), MoCp(NH2)⁻ is a mixture of spins (⟨S²⟩ is 0.99, against 0.75 for a pure doublet), which makes CCSD(T) and B2GP-PLYP-D3(BJ) less sure. In B2GP-PLYP-D3(BJ), MoCp(NH2)⁻ slid away from the electronic state that it started in.", "ωB97M-V": 0.37, "PBE0-D3(BJ)": 0.26, "r²SCAN-D4": 0.34, "B2GP-PLYP-D3(BJ)": 0.12, "CCSD(T)": 0.54}, {"member": "MoF(NH2) (X = F)", "note": "The methods disagree on the spin of MoF(NH2)⁻: the sextet is lower in PBE0-D3(BJ) and r²SCAN-D4, by up to 0.07 eV. The relaxed MoF(NH2)⁻ is taken as the quartet in every method. In the reference determinant of B2GP-PLYP-D3(BJ), MoF(NH2)⁻ is a mixture of spins (⟨S²⟩ is 4.06, against 3.75 for a pure quartet), which makes B2GP-PLYP-D3(BJ) less sure.", "ωB97M-V": 0.83, "PBE0-D3(BJ)": 0.54, "r²SCAN-D4": 0.46, "B2GP-PLYP-D3(BJ)": 0.71, "CCSD(T)": 0.83}, {"member": "MoCl(NH2) (X = Cl)", "note": "The quartet of MoCl(NH2)⁻ lies too close to its sextet to be sure of its spin.", "ωB97M-V": 1.13, "PBE0-D3(BJ)": 1.14, "r²SCAN-D4": 1.1, "B2GP-PLYP-D3(BJ)": 1.12, "CCSD(T)": 1.2}, {"member": "Mo(NH2)2 (X = NH2, amido)", "note": "In the reference determinant of B2GP-PLYP-D3(BJ), Mo(NH2)2⁻ is a mixture of spins (⟨S²⟩ is 4.19, against 3.75 for a pure quartet), which makes B2GP-PLYP-D3(BJ) less sure.", "ωB97M-V": 0.54, "PBE0-D3(BJ)": 0.3, "r²SCAN-D4": 0.26, "B2GP-PLYP-D3(BJ)": 0.42, "CCSD(T)": 0.58}], "agreement": {"margin": 0.05, "all methods": {"on_each_member's_sign": {"agree": 4, "disagree": 0}, "on_each_pair's_order": {"agree": 5, "disagree": 1}}, "PBE0-D3(BJ) against ωB97M-V": {"on_each_member's_sign": {"agree": 4, "disagree": 0}, "on_each_pair's_order": {"agree": 5, "disagree": 0, "too_close_to_tell": 1}, "mean_difference": -0.157, "mean_absolute_difference_as_percent_of_the_mean_size": 22.6, "mean_absolute_difference_in_changes_between_members_as_percent_of_their_mean_size": 40.1}, "r²SCAN-D4 against ωB97M-V": {"on_each_member's_sign": {"agree": 4, "disagree": 0}, "on_each_pair's_order": {"agree": 5, "disagree": 1}, "mean_difference": -0.177, "mean_absolute_difference_as_percent_of_the_mean_size": 24.7, "mean_absolute_difference_in_changes_between_members_as_percent_of_their_mean_size": 49.4}, "B2GP-PLYP-D3(BJ) against ωB97M-V": {"on_each_member's_sign": {"agree": 4, "disagree": 0}, "on_each_pair's_order": {"agree": 6, "disagree": 0}, "mean_difference": -0.125, "mean_absolute_difference_as_percent_of_the_mean_size": 17.4, "mean_absolute_difference_in_changes_between_members_as_percent_of_their_mean_size": 28.0}, "CCSD(T) against ωB97M-V": {"on_each_member's_sign": {"agree": 4, "disagree": 0}, "on_each_pair's_order": {"agree": 5, "disagree": 0, "too_close_to_tell": 1}, "mean_difference": 0.07, "mean_absolute_difference_as_percent_of_the_mean_size": 9.8, "mean_absolute_difference_in_changes_between_members_as_percent_of_their_mean_size": 21.0}}}, {"quantity": "the peak of the total cross section for ionisation by electrons, in Å²", "methods_and_checks": ["The binary-encounter-Bethe (BEB) model, on PySCF's Hartree–Fock orbitals with its threshold moved to DFT's ionisation energy, or on G₀W₀'s levels from ωB97X-D3(BJ). Both have core potentials beyond Ne. On 1 measured peak cross section of a transition metal's compound, BEB on Hartree–Fock's levels is off by 0.30 Å² (2.0%), but that is too few to judge."], "members": [{"member": "MoCp(NH2) (X = Cp)", "BEB on Hartree–Fock's levels": 19.4, "BEB on G₀W₀'s levels": 22.9}, {"member": "MoF(NH2) (X = F)", "BEB on Hartree–Fock's levels": 8.34, "BEB on G₀W₀'s levels": 9.97}, {"member": "MoCl(NH2) (X = Cl)", "BEB on Hartree–Fock's levels": 10.9, "BEB on G₀W₀'s levels": 12.7}, {"member": "Mo(NH2)2 (X = NH2, amido)", "BEB on Hartree–Fock's levels": 10.7, "BEB on G₀W₀'s levels": 12.7}], "agreement": {"BEB on G₀W₀'s levels against BEB on Hartree–Fock's levels": {"on_each_member's_sign": {"agree": 4, "disagree": 0}, "on_each_pair's_order": {"agree": 5, "disagree": 0, "too_close_to_tell": 1}, "mean_difference": 2.23, "mean_absolute_difference_as_percent_of_the_mean_size": 18.1, "mean_absolute_difference_in_changes_between_members_as_percent_of_their_mean_size": 17.4}}}, {"quantity": "the mean static electronic polarisability, in Å³", "methods_and_checks": ["ωB97M-V without its VV10 term, in PySCF, with all electrons in x2c-TZVPPall and diffuse functions. The polarisability is the electronic part alone, from the dipole in small static fields. The check that follows covers only the members that are marked as within it. On 16 measured polarisabilities (of hydrides, halides, three metallocenes and OsO4), ωB97M-V is off by a mean of 0.31 Å³ (3.6%), which passes the limit of 6% that was set beforehand, as do its trends."], "members": [{"member": "MoCp(NH2) (X = Cp)", "ωB97M-V": 15.4}, {"member": "MoF(NH2) (X = F)", "ωB97M-V": 8.53}, {"member": "MoCl(NH2) (X = Cl)", "ωB97M-V": 10.7}, {"member": "Mo(NH2)2 (X = NH2, amido)", "ωB97M-V": 10.8}]}]}